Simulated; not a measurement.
{"material": "amorphous H₄₉C₄₀B₁₁ at 1.324 g/cm³", "nominal_atomic_percent": {"B": 11.0, "C": 40.0, "H": 49.0}, "how_its_cells_were_made": "Learned potentials (NEPs) cooled 6 melts of about 153 atoms (starting temperature 3300 to 3800 K) at 7.1 to 33 K/ps, at the stated density. Of several coolings of each, the amorphous one of lowest energy was annealed by the learned potential PET-MAD. The amorphous ones were 5 from NEP89. VASP, in r²SCAN+rVV10 without spin, then relaxed each glass's atoms at 0 K. Springs hindered gas molecules from forming while it was hot. The density is an input. So fast a quench leaves far more dangling bonds than a real film has, and the composition may really crystallise or unmix.", "remarks": ["Some of these results are doubtful; see the notes after them."], "cell": "Number 5 of 5. One cell's values scatter about the glass's.", "atoms_in_the_cell": {"B": 17, "C": 61, "H": 75}, "structure": {"method": "A learned potential's quench, last relaxed in r²SCAN+rVV10 by our DFT code.", "cubic_cell_side_angstrom": 10.755, "positions_angstrom": {"B": [[2.12, 6.15, 3.23], [9.22, 3.3, 0.38], [4.45, 0.35, 2.05], [1.3, 8.03, 1.5], [3.5, 6.27, 8.24], [1.44, 8.56, 9.02], [7.79, 7.83, 1.09], [0.78, 1.96, 4.27], [7.64, 9.76, 8.04], [9.42, 0.54, 8.06], [3.25, 6.37, 5.66], [4.31, 2.94, 7.45], [6.14, 1.44, 8.42], [2.77, 5.15, 10.2], [7.92, 7.04, 3.38], [9.96, 5.72, 1.83], [6.77, 7.9, 5.82]], "C": [[3.37, 10.57, 3.05], [8.22, 4.52, 0.38], [1.88, 4.18, 4.94], [5.8, 6.65, 9.18], [3.56, 9.92, 6.63], [9.91, 8.27, 7.87], [9.45, 7.11, 3.74], [2.5, 2.04, 6.23], [8.58, 8.7, 7.41], [9.83, 7.58, 5.1], [1.1, 7.35, 2.9], [4.56, 7.13, 8.98], [2.62, 2.74, 0.31], [5.46, 0.24, 7.68], [1.5, 1.25, 5.49], [5.88, 2.38, 4.54], [7.95, 7.47, 6.75], [1.08, 3.45, 4.08], [2.16, 5.94, 8.97], [9.18, 6.73, 6.23], [4.13, 0.33, 7.16], [1.75, 7.08, 0.39], [1.39, 7.12, 9.68], [10.61, 1.03, 3.38], [3.54, 3.82, 10.45], [4.34, 8.86, 6.18], [3.5, 4.13, 6.83], [6.86, 9.05, 1.0], [10.42, 6.82, 2.81], [8.24, 0.08, 9.01], [4.61, 4.23, 0.72], [5.74, 2.9, 8.03], [10.13, 3.09, 9.88], [9.31, 2.42, 1.69], [2.14, 5.66, 4.75], [10.75, 10.52, 8.22], [7.53, 6.54, 1.94], [0.19, 9.13, 8.3], [6.22, 9.85, 7.39], [5.18, 1.64, 2.32], [6.71, 7.43, 4.33], [3.62, 7.86, 5.29], [10.4, 1.37, 1.89], [2.34, 1.62, 10.09], [8.95, 5.27, 5.88], [2.55, 3.53, 6.04], [10.09, 6.85, 7.47], [5.73, 8.85, 6.48], [5.52, 9.07, 1.13], [4.66, 10.21, 0.74], [3.87, 5.56, 6.85], [3.54, 1.64, 7.03], [4.01, 4.67, 2.03], [7.29, 1.19, 9.44], [4.78, 4.13, 3.19], [9.2, 1.7, 7.01], [2.95, 5.55, 2.05], [2.51, 5.98, 0.71], [9.08, 7.91, 0.19], [8.45, 5.35, 1.65], [4.83, 2.58, 3.43]], "H": [[0.59, 1.73, 1.47], [3.85, 2.3, 3.83], [5.23, 5.04, 0.33], [9.72, 8.76, 0.43], [2.42, 0.34, 2.87], [5.27, 3.38, 0.9], [2.5, 9.89, 6.45], [0.89, 0.35, 8.4], [8.95, 1.27, 6.03], [0.68, 4.0, 3.23], [6.11, 1.88, 1.8], [10.15, 0.46, 1.33], [0.73, 0.86, 6.18], [0.38, 6.58, 7.29], [2.38, 9.29, 9.18], [10.5, 2.07, 9.73], [5.01, 8.19, 1.53], [8.33, 5.15, 10.24], [9.35, 3.1, 2.55], [3.13, 2.33, 1.2], [1.11, 8.09, 3.71], [8.32, 1.94, 1.82], [5.12, 10.75, 10.67], [8.57, 4.74, 6.76], [8.77, 8.06, 9.91], [3.62, 10.72, 4.1], [0.23, 10.75, 3.47], [8.81, 9.45, 6.6], [9.66, 3.45, 8.96], [6.03, 3.67, 8.75], [6.23, 6.43, 4.42], [4.19, 7.74, 4.36], [8.7, 10.3, 9.85], [9.7, 6.16, 8.24], [4.29, 8.03, 9.52], [7.82, 2.13, 9.64], [3.27, 1.11, 9.82], [10.08, 2.31, 6.86], [1.09, 9.2, 1.32], [5.71, 3.11, 5.33], [6.51, 7.13, 9.84], [1.53, 5.32, 8.34], [1.94, 0.32, 5.12], [4.46, 4.58, 4.13], [4.03, 3.38, 9.58], [0.04, 5.0, 1.34], [3.68, 9.85, 0.41], [5.99, 7.99, 3.72], [6.82, 0.93, 10.4], [5.83, 4.44, 3.02], [6.89, 2.55, 4.14], [2.71, 8.35, 4.95], [0.35, 6.81, 9.64], [6.39, 3.09, 7.16], [9.71, 7.01, 0.19], [1.67, 0.87, 10.51], [5.84, 1.38, 4.96], [9.52, 8.62, 5.21], [0.26, 3.72, 10.02], [9.87, 4.77, 5.56], [1.9, 2.01, 9.17], [7.28, 9.96, 0.58], [7.19, 4.15, 0.36], [1.7, 3.18, 0.69], [8.22, 5.14, 5.08], [6.46, 6.3, 1.94], [8.3, 4.65, 2.48], [8.37, 2.35, 7.29], [7.51, 6.87, 7.56], [1.26, 6.15, 5.2], [6.13, 5.72, 8.71], [9.63, 0.99, 3.87], [3.14, 9.51, 2.9], [4.97, 5.68, 6.81], [0.15, 7.59, 5.23]]}}, "density": {"method": "It's an input.", "g_per_cm3": 1.32}, "pressure": {"method": "The static pressure at that density, in r²SCAN+rVV10 by our DFT code.", "known_error": "It was within 1.5 GPa of VASP's in 19 films. It depends on the quench, and isn't a prediction of a deposited film's stress.", "gpa": 1.0}, "thermal_conductivity": {"method": "Calculated by the harmonic theory of Allen and Feldman, in r²SCAN+rVV10 without spin, by our plane-wave PAW DFT code. That relaxed the cell's atoms again at its volume, to 0.003 eV/Å, and found its force constants by perturbation theory, at 500 eV and the k-point (¼, ¼, ¼). They were interpolated to 4×4×4 wavevectors. The long-ranged forces of the Born charges are left out in this cell, where the filled and empty levels at that k-point, which may be a defect's, lie within 0.5 eV, and the levels there are smeared by 0.05 eV. A mode's diffusivity sums its couplings to the others by the heat flux, and we gave that sum's delta function a Gaussian's standard deviation of 2.2 meV, which is four spacings of the lower half of the modes. The modes have Bose–Einstein statistics, and the structure is frozen at every temperature. Anharmonicity, the long free paths of sound waves, any electrons' heat and a film's interfaces are left out.", "known_error": "It failed its check, and can read far too low. For 17 films of silicon nitride, silicon and carbon at room temperature, it gave a median 0.7 of the measured value, and 0.4 to 1.0 for eight in ten. It told them apart no better than one constant does. Hydrogenated silicon came out at a third of the measured value, and a bulk diamond-like carbon at under a tenth. Three carbon films read 0.8 to 1.5 at room temperature, and 0.4 to 0.9 at 100 K.", "at_300_k_w_per_m_k": 0.577, "along_x_y_and_z_at_300_k_w_per_m_k": [0.564, 0.656, 0.511], "by_temperature_w_per_m_k": {"100 K": 0.263, "150 K": 0.368, "200 K": 0.452, "250 K": 0.52, "300 K": 0.577, "400 K": 0.661, "500 K": 0.718, "600 K": 0.757}}, "notes_on_the_results": {"remarks": ["1 of the 6 melts ended with crystallites or stacked layers, and is left out.", "The cells together hold free molecules, which a real film might lose: 2 C2H6, 1 C3H6."]}, "run_times": ["r²SCAN+rVV10 relaxation, perturbation theory and Allen–Feldman sums in our DFT code (153 atoms): 1,261 s on 16 vCPUs (AMD EPYC)."]}